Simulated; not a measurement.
{"formula": "HgCd2Se2S", "space_group": "Cmc2_1", "property": "large polarons", "method": {"name": "r²SCAN+rVV10, by Fröhlich's model and Feynman's solution of it, from the band masses, the Born charges and the vibrations at Γ, with the response to a field in r²SCAN", "program": "dft", "known_error": "In our tests on six simple semiconductors and halides, the electrons' coupling lay within 20% of the value that follows from measurements in five (listed by Devreese, arXiv:cond-mat/0004497) and was half of it in CuCl (whose measured phonon we took from memory), and holes, edges of d or f bands and compounds of Pb, Bi or Po weren't tested."}, "notes": ["Spin–orbit coupling is left out. Where an edge is made of the levels of Hg or Se, other than s levels, it can change that carrier's mass severalfold, and the other values change with the mass.", "Masses are in electron masses, at the polar phonons' energy from each band edge, and α is the Fröhlich coupling. The model leaves out short-range forces, which can trap a carrier whatever its α.", "The remaining notes are on the crystal's structure and ground state.", "Without spin–orbit coupling, a narrow gap in r²SCAN+rVV10 of a compound of Sb, Te, Hg or Tl can be too wide as well as too narrow."], "caution": "Some of these results are doubtful; see the notes after them.", "structure": {"cell": {"a": 12.792, "b": 7.381, "c": 6.971}, "sites": [["Hg", "4a", 0, 0.1589, 0], ["Cd", "8b", 0.162, 0.328, 0.4823], ["Se", "8b", 0.166, 0.3331, 0.8616], ["S", "4a", 0, 0.1644, 0.3664]], "relaxed_in": "r²SCAN+rVV10", "starting_structure": "a calculated one from the Alexandria database"}, "values": {"electron_frohlich_coupling": 0.385, "electron_polaron_binding_meV": 8.8, "electron_polaron_mass_m_e": 0.078, "hole_frohlich_coupling": 1.13, "hole_polaron_binding_meV": 26, "hole_polaron_mass_m_e": 0.98, "mean_longitudinal_polar_phonon_meV": 23}, "ground_state": {"method": "r²SCAN+rVV10", "program": "dft", "energy_above_hull_meV_per_atom": 29, "magnetic_order": "none"}, "notes_on_the_results": {"notes": ["ε∞ is 7.28 and ε₀ is 12.4, and 1/ε∞ − 1/ε₀, as a mean over directions, is 0.0568. The longitudinal polar modes that screen most lie between 6 and 35 meV. One mean stands for them only roughly.", "Electrons, at Γ: the conductivity mass is 0.073, and α uses ⟨√m⟩² = 0.071. Summed over the polar modes, α is 0.38, and with a mean phonon of 23 meV the length √(ħ/2mω) is 48.5 Å. The polaron is bound by 8.8 meV, and its mass is 0.078.", "Holes, at Γ: the conductivity mass is 0.76, and α uses ⟨√m⟩² = 0.61, over 2 bands. Summed over the polar modes, α is 1.13, and with a mean phonon of 23 meV the length √(ħ/2mω) is 16.6 Å. The polaron is bound by 26.0 meV, and its mass is 0.98. With the band's anisotropy, the coupling adds to the polaron's mass, to first order, as α = 1.42 would in a round band. By direction and band, the masses run from about 0.10 to 1.6 or more, so one mass stands for them only roughly.", "Each band within 0.12 eV of an edge is calculated out to 0.4 Å⁻¹ from it, and interpolated smoothly between the calculated directions. The conductivity mass is from the carriers' mean squared speed in those bands, by Boltzmann's weights. Their kT is set to two fifths of the phonons' energy, so that a parabolic band's current would be carried at that energy.", "For the coupling and the range of masses, a band is taken as a parabola in each direction, which understates α and the polaron's mass where it flattens further out. Where it doesn't reach the phonons' energy, the parabola is fitted where it comes nearest to that, and is rough. In the coupling, a split-off band counts by its Boltzmann factor at 300 K, or is left out if it's over 0.04 eV away and flat in some direction. A polaron's mass is the conductivity mass times the factor that Feynman's whole solution gives for the ellipsoid that best fits its band.", "With so narrow a calculated gap, ε∞ and a light band's mass can be far off, and the polarons' values with them."]}, "run_times": {"this_property": ["r²SCAN+rVV10 finite-difference Γ-point phonons with their ground state (12 atoms, 120 k-points): 6.3 min on 16 vCPUs (AMD EPYC).", "r²SCAN DFPT permittivity and Born charges with their ground state (12 atoms, 120 k-points, further k-points of its own for the field's response): 2.1 min on 16 vCPUs (AMD EPYC).", "r²SCAN+rVV10 single point with band energies (12 atoms, 72 k-points, bands at 56 k-points): 16 s on 16 vCPUs (AMD EPYC).", "Together these used 2.3 vCPU-hours."]}}